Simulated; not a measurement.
{"formula": "Mg2Mn2Ta2O9", "space_group": "P-3c1", "property": "lattice thermal conductivity", "of": {"temperature_K": 600}, "method": {"name": "the phonons' Boltzmann equation with three-phonon, four-phonon and isotope scattering but none by spins, and wave-like tunnelling between branches, on forces from r²SCAN+U", "program": "The DFT code, phono3py 4.13 and FourPhonon 1.3, with our own scripts for the force constants", "known_error": "In our test of r²SCAN near 300 K on 7 crystals with such strongly damped phonons, it was typically a factor of 1.4 from the measured value, and mostly too low. None of those was a metal or a magnet, or held hydrogen."}, "notes": ["The crystal is taken as perfectly ordered, and any mixing of its elements on one kind of site, as in a solid solution, would usually lower the conductivity, and greatly if their masses differ widely.", "The conductivity is a mean over directions, for the perfect lattice as it is at 0 K, whether or not that survives to this temperature.", "The force constants were fitted to the forces in 48 randomly displaced supercells, with Born charges found by perturbation theory with PBEsol+U, on the crystal as relaxed in that, with a U of 3.9 eV on Mn.", "The forces are those of the antiferromagnetic state that was calculated, at 0 K. Heat that the spins carry is left out, and so is their scattering of phonons. That scattering would lower the lattice's part, above all where the spins are disordered. In our test at 300 K, MnF₂, MnO and MnTe, and NiO and Fe₂O₃ with a U, came out at 0.7 to 1.4 times their measured conductivities, but Cr₂O₃ at 3.4 times.", "The strongest bonds set the cubic forces' share, which says little of a loosely held atom.", "The carriers' medians are weighted by the heat that each mode carries, and that of the free path needn't be the product of the other two. These medians follow whichever modes still carry the heat, so more scattering can raise them.", "Branches are counted from the lowest at each wavevector.", "The phonons' mesh has 147 wavevectors, and a listed mode's share of the heat is that of all its equivalent wavevectors together. The modes nearest Γ also stand for the longer waves that the mesh misses, so their shares, and those of the lowest frequencies, depend on the mesh.", "Tunnelling between branches is in the conductivity, and is left out of the shares of the heat and of the medians.", "An element's sites are numbered in the order in which the structure lists them.", "The heat capacity and the diffusivity too are the vibrations' alone.", "Wavevectors q are in the reciprocal axes of the conventional cell.", "The values leave out spin–orbit coupling.", "The remaining notes are on the crystal's structure and ground state.", "In our tests on oxides of divalent Mn or Ni, the gap in r²SCAN with a U was mostly too narrow, by up to 1.8 eV.", "r²SCAN+U can choose the wrong magnetic order, or give one to a crystal that really has none."], "caution": "Some of these results are doubtful; see the notes after them.", "values": {"conductivity_W_per_m_K": 2.9, "conductivity_by_axis_W_per_m_K": {"a": 2.9, "b": 2.9, "c": 2.9}, "isotopically_pure_conductivity_W_per_m_K": 2.9, "conductivity_in_100_nm_grains_W_per_m_K": 2.3, "conductivity_by_axis_within_one_100_nm_grain_W_per_m_K": {"a": 2.4, "b": 2.4, "c": 2.1}, "frequency_below_which_heat_is_carried_in_100_nm_grains_cm-1": {"50%": 66, "90%": 185}, "percent_of_heat_by_the_lowest_three_branches_in_100_nm_grains": 54, "lattice_thermal_diffusivity_mm2_per_s": 0.84, "isochoric_heat_capacity_MJ_per_m3_K": 3.4, "heat_carriers": {"median_free_path_nm": 22, "median_speed_km_per_s": 3.1, "median_lifetime_ps": 5.3, "percent_of_heat_capacity_that_carries_half_the_heat": 0.46}, "frequency_below_which_heat_is_carried_cm-1": {"50%": 61, "90%": 130}, "percent_of_heat_by_frequency_cm-1": {"0 to 50": 43, "50 to 100": 39, "100 to 150": 8, "150 to 200": 2, "200 to 250": 1, "250 to 300": 1, "over 300": 4}, "percent_of_heat_by_branch": {"1": 15, "2": 30, "3": 11, "4": 7, "5": 18, "6": 1, "7 to 90": 19}, "modes_that_carry_the_most_heat": [{"branch": 5, "at": "q = (0, 0, 1/3)", "equivalent_wavevectors": 2, "frequency_cm-1": 48, "speed_km_per_s": 6.0, "lifetime_ps": 24, "percent_of_heat": 10.1}, {"branch": 2, "at": "q = (1/7, 0, 0)", "equivalent_wavevectors": 6, "frequency_cm-1": 35, "speed_km_per_s": 3.3, "lifetime_ps": 18, "percent_of_heat": 8.6}, {"branch": 2, "at": "q = (1/7, 0, 1/3)", "equivalent_wavevectors": 6, "frequency_cm-1": 45, "speed_km_per_s": 3.1, "lifetime_ps": 19, "percent_of_heat": 6.7}, {"branch": 2, "at": "q = (0, 1/7, 1/3)", "equivalent_wavevectors": 6, "frequency_cm-1": 43, "speed_km_per_s": 3.3, "lifetime_ps": 13, "percent_of_heat": 5.2}, {"branch": 3, "at": "q = (1/7, 0, 0)", "equivalent_wavevectors": 6, "frequency_cm-1": 67, "speed_km_per_s": 4.6, "lifetime_ps": 4.9, "percent_of_heat": 4.8}, {"branch": 1, "at": "q = (1/7, 0, 1/3)", "equivalent_wavevectors": 6, "frequency_cm-1": 45, "speed_km_per_s": 3.2, "lifetime_ps": 11, "percent_of_heat": 4.2}, {"branch": 5, "at": "q = (0, 1/7, 1/3)", "equivalent_wavevectors": 6, "frequency_cm-1": 79, "speed_km_per_s": 5.2, "lifetime_ps": 3.8, "percent_of_heat": 3.8}, {"branch": 5, "at": "q = (1/7, 0, 1/3)", "equivalent_wavevectors": 6, "frequency_cm-1": 75, "speed_km_per_s": 5.2, "lifetime_ps": 3.1, "percent_of_heat": 3.1}], "heat_capacity_weighted_anharmonic_linewidth_percent_of_frequency": 5.3, "cubic_forces_at_classical_thermal_displacements_percent_of_harmonic": 23, "four_phonon_percent_of_heat_carrying_phonons_scattering": 10, "tunnelling_percent_of_conductivity": 23}, "structure": {"cell": {"a": 5.226, "c": 14.313}, "sites": [["Mg", "4d", "1/3", "2/3", 0.1907], ["Mn", "4d", "1/3", "2/3", 0.4794], ["Ta", "4c", 0, 0, 0.1456], ["O", "6f", 0.288, 0, 0.25], ["O", "12g", 0.0359, 0.3442, 0.5882]], "relaxed_in": "r²SCAN+U (U = 1.7 eV on Mn)", "starting_structure": "a calculated one from the Materials Project"}, "ground_state": {"method": "r²SCAN+U", "program": "dft", "energy_above_hull_meV_per_atom": 0, "magnetic_order": "antiferromagnetic"}, "notes_on_the_results": {"notes": ["The conductivity would be 9% higher without four-phonon scattering, and unchanged in the relaxation-time approximation.", "Our own correction for the longest sound waves, which phono3py's mesh samples poorly, gives 16% of the conductivity.", "The grains' walls are taken to scatter every phonon. The conductivity in grains includes 0.67 W/(m K) of tunnelling, which was calculated again with the walls' scattering added to the modes' widths. The values by axis within one grain include tunnelling.", "Tunnelling isn't calculated again for the mean values without four-phonon scattering and with one isotope of each element, but is held at 0.67 W/(m K).", "By the fitted force constants, the lowest optical mode at Γ is 68 cm⁻¹, moving the atoms mostly perpendicular to c, with 57% of its kinetic energy on Ta, 28% on Mn and 14% on O (14% on O2); and the lowest mode of the waves that double the cell, at A, is 34 cm⁻¹, moving the atoms mostly perpendicular to c, with 56% of its kinetic energy on Ta, 21% on O (14% on O2) and 17% on Mn. Under 40 cm⁻¹ the fit can be off by tens of cm⁻¹, and can hide a weak instability. A mode can be low because its atoms are heavy, so these shares needn't show which atom is held most loosely.", "At 600 K its phonons are strongly damped. Heat then also shifts their frequencies, which is left out, and can change the value by a third or more.", "A separate calculation of its harmonic spectrum, by frozen waves, found no imaginary mode at its own wavevectors."]}, "run_times": {"this_property": ["Drawing of randomly displaced supercells: 4 s on 4 vCPUs (AMD EPYC).", "r²SCAN+U single point, 52 runs (spin-polarised): from 17 s (150 atoms, 2 k-points) to 2.1 min (150 atoms, 2×2×2 k-mesh) on 16 vCPUs (AMD EPYC), summing to 32 min.", "PBEsol+U single point (30 atoms, 36 k-points, spin-polarised): 20 s on 4 vCPUs (AMD EPYC).", "PBEsol+U single point (30 atoms, 144 k-points, spin-polarised): 19 s on 16 vCPUs (AMD EPYC).", "PBEsol+U relaxation (30 atoms, 36 k-points, spin-polarised, 4 steps): 13 s on 16 vCPUs (AMD EPYC).", "PBEsol+U single point with band energies, 2 runs (30 atoms, 144 k-points, spin-polarised): 27 s (bands at 16 k-points) and 48 s (bands at 49 k-points) on 16 vCPUs (AMD EPYC).", "PBEsol+U DFPT permittivity and Born charges with their ground state (30 atoms, 36 k-points, further k-points of its own for the field's response, spin-polarised): 48 s on 16 vCPUs (AMD EPYC).", "phono3py and FourPhonon, phonon Boltzmann transport with three-phonon scattering and randomly sampled four-phonon processes, after a fit of force constants to given forces (30 atoms, 147 three-phonon q-points): 4.9 min on 16 vCPUs (AMD EPYC).", "Together these used 11 vCPU-hours."]}}